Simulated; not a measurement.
{"material": "ZnS with Cd on 41.7% of the cation sites, stress-free", "series": ["ZnS with 20 X on cation sites, in a cell of 48 formula units, stress-free: the element X changes", "ZnS with n Cd on cation sites, in a cell of 48 formula units, stress-free: the number n changes"], "method": "Plane-wave PAW DFT in our DFT code, with static nuclei, in a neutral periodic cell of 48 formula units, Zn28Cd20S48. Structures were searched with the learned potential PET-MAD, which also proposed the steps, and relaxed on r²SCAN+rVV10's forces at the k-point (¼, ¼, ¼). Values in r²SCAN, PBEsol and LDA are each relaxed again in that functional, on its own lattice, and HSE06's are single points on the r²SCAN+rVV10 structures. Energies, gaps and charges are taken on four k-points that include Γ, after a search for lower electronic states, which also tries spin in the main method, and in the others if the gap is narrow. A gap is between the last filled and the first empty level there, a defect's included. The smooth cutoff is centred at 570 eV, or 510 eV in HSE06. The cell's size and c/a are free, and it keeps its hexagonal shape. The cations are in one fixed quasi-random arrangement. Coordinations are Hoppe's effective ones, with their weighted bond lengths. The dopants' and vacancies' sites aren't searched again in the reversed state, so it can differ in energy. Uniform reversal is a climbing elastic band on which the columns of atoms along c are held in step. The atoms are otherwise free. A barrier is its top over the starting state. That top wasn't tested for a second unstable direction, so a lower way may lie beside it. The polarisation is half the charge that a reversal moves along c, by Berry phases. Those phases, and the images' and the reversed state's energies, are at (¼, ¼, ¼). The steepest slope is the field along c at which the band's own path would run downhill throughout. Nothing is relaxed in a field, so it only estimates the intrinsic coercive field. Real films switch by nuclei and moving walls, at lower fields. The free path holds no atoms, and its barrier depends on the cell's size. It was searched with PET-MAD, on which its way between the saddles rests. The other methods have only the saddle that is highest in the main one.", "known_errors": ["The checks against measurements give mean differences, for r²SCAN+rVV10 unless another method is named. Our marks were set beforehand. A value's is in brackets, and changes between compositions or stresses have to be within 50% of their size, with 80% going the right way.", "The polarisation, against the remanent one of AlScN, AlBN, AlYN, AlGdN, GaScN and ZnMgO films: 7% off on 15 values (mark 10%); the changes are 37% off; 6 of 6 go the right way. This met our marks.", "The steepest slope of a uniform reversal's energy against its polarisation, in stress-free cells, against alloy films' coercive fields: 4.0 times as large on 9 values (mark 50%). This missed our marks. In clamped AlScN it's 6 times. Films switch by nuclei and moving walls.", "That slope's relative changes, against those of coercive fields: the changes are 39% off; 12 of 14 go the right way. This met our marks.", "Barriers have no measured values. Other dopants weren't checked, nor the effects of vacancies.", "VASP's r²SCAN+rVV10 differs by 1% on 6 barriers (of 228 meV per formula unit on average).", "In undoped crystals, on 24 barriers (of 409 meV per formula unit on average), the differences from the RPA are 3% for r²SCAN+rVV10, 4% for r²SCAN, 8% for PBEsol, 4% for LDA and 2% for HSE06.", "The free path is searched twice, the second time harder, and the lower sound one is kept. ", "Our DFT code warns that the Berry phases' mesh is coarse, but 2×2×4 k-points changed 7 polarisations by 0.2% at most.", "Another quasi-random arrangement of the dopants changed 12 uniform barriers by 4% on average, and 19 meV per formula unit at most."], "starting_state": {"r²SCAN+rVV10": {"a_A": 3.933, "c_A": 6.439, "c_over_a": 1.637, "mean_u": 0.3746, "least_and_most_buckling_of_a_column_A": [0.69, 0.9], "volume_per_cation_site_A3": 43.12, "by_element": {"Zn": {"coordination": 4.0, "bond_A": 2.343, "bader_charge_e": 0.98}, "Cd": {"coordination": 4.0, "bond_A": 2.515, "bader_charge_e": 0.93}, "S": {"coordination": 3.9, "bond_A": 2.399, "bader_charge_e": -0.96}}}, "gap_eV": {"r²SCAN+rVV10": 2.12, "HSE06": 2.79}}, "uniform_reversal": {"by the layered hexagonal structure": {"motion": "Each buckled layer flattens, and buckles the other way.", "barrier_meV_per_formula_unit": {"r²SCAN+rVV10": 273.3, "r²SCAN": 278.0, "PBEsol": 272.9, "LDA": 288.0, "HSE06": 279.2}, "polarisation_uC_per_cm2": {"r²SCAN+rVV10": 59.4, "r²SCAN": 58.7, "PBEsol": 59.7, "LDA": 61.3}, "steepest_slope_as_a_field_there_and_back_MV_per_cm": {"r²SCAN+rVV10": [32.6, 33.0], "r²SCAN": [31.0, 32.1]}, "reversed_state's_energy_meV_per_formula_unit": {"r²SCAN+rVV10": -0.3, "r²SCAN": -0.3, "PBEsol": -0.2, "LDA": -0.2}, "no_field": "In PBEsol and LDA the band takes another way, or is too irregular for one.", "r²SCAN+rVV10": {"anions'_mean_travel_against_the_cations_A": 1.614, "effective_charge_of_an_anion_over_that_travel_e": -1.98, "images": {"charge_switched_uC_per_cm2": [0.0, 2.0, 4.6, 8.8, 16.0, 27.4, 42.0, 59.3, 76.8, 91.6, 103.0, 110.2, 114.3, 116.9, 118.8], "energy_meV_per_formula_unit": [0.0, 8.0, 30.9, 67.0, 118.6, 184.9, 246.8, 273.8, 246.5, 184.0, 117.9, 66.3, 30.2, 7.7, -0.3], "largest_force_left_eV_per_A": 0.05}}, "top": {"r²SCAN+rVV10": {"a_A": 4.125, "c_A": 5.776, "c_over_a": 1.4, "mean_u": 0.4999, "least_and_most_buckling_of_a_column_A": [0.0, 0.0], "volume_per_cation_site_A3": 42.55, "by_element": {"Zn": {"coordination": 3.5, "bond_A": 2.335, "bader_charge_e": 1.0}, "Cd": {"coordination": 4.2, "bond_A": 2.56, "bader_charge_e": 0.98}, "S": {"coordination": 3.5, "bond_A": 2.409, "bader_charge_e": -0.99}}}, "gap_eV": {"r²SCAN+rVV10": 1.85, "HSE06": 2.52}}}}, "lowest_free_path_found": {"search": "PET-MAD relaxed 10 paths, towards 1 reversed state. The one that was kept, by its r²SCAN+rVV10 top, began as the route by the layered hexagonal structure, taken by single columns. It has 21 high summits in PET-MAD, of which r²SCAN+rVV10 refined 1.", "barrier_meV_per_formula_unit": {"r²SCAN+rVV10": 78.5, "r²SCAN": 70.4, "PBEsol": 70.5, "LDA": 80.0, "HSE06": 63.6}, "r²SCAN+rVV10": {"barrier_eV_per_cell": 3.77, "barrier_over_the_lowest_uniform_one": 0.29, "columns_at_the_top": {"under a fifth of the way": 9, "on their way": 1, "over four fifths of the way": 14}}, "top": {"r²SCAN+rVV10": {"a_A": 3.961, "c_A": 6.514, "c_over_a": 1.644, "mean_u": 0.5226, "least_and_most_buckling_of_a_column_A": [-0.93, 0.9], "volume_per_cation_site_A3": 44.26, "by_element": {"Zn": {"coordination": 3.9, "bond_A": 2.34, "bader_charge_e": 0.98}, "Cd": {"coordination": 4.0, "bond_A": 2.517, "bader_charge_e": 0.94}, "S": {"coordination": 3.8, "bond_A": 2.398, "bader_charge_e": -0.96}}}, "gap_eV": {"r²SCAN+rVV10": 2.14, "HSE06": 2.8}}}, "changes": {"from": "ZnS, stress-free", "the barrier to uniform reversal by the layered hexagonal structure, in meV per formula unit": {"r²SCAN+rVV10": -76.4, "r²SCAN": -70.9, "PBEsol": -68.3, "LDA": -73.6, "HSE06": -55.9, "methods_agree_on_the_sign": "yes"}, "the barrier on the lowest free path found, in meV per formula unit": {"r²SCAN+rVV10": -9.3, "r²SCAN": -10.5, "PBEsol": -10.4, "LDA": -10.1, "HSE06": -10.1, "methods_agree_on_the_sign": "yes"}, "the polarisation that reverses by the layered hexagonal structure, in μC/cm²": {"r²SCAN+rVV10": -4.8, "r²SCAN": -4.8, "PBEsol": -4.7, "LDA": -4.8, "methods_agree_on_the_sign": "yes"}}, "r²SCAN+rVV10_structure_at_the_top_by_the_layered_hexagonal_structure": {"cell_A": [[12.374, 0.0, 0.0], [0.0, 14.289, 0.0], [0.0, 0.0, 11.551]], "fractional_positions": {"Zn": "0.9986 0.0112 0.9858; 0.1601 0.2423 0.9619; 0.9897 0.0013 0.4522; 0.1591 0.2489 0.4785; 0.9916 0.1666 0.7118; 0.1521 0.4129 0.7173; 0.0010 0.6753 0.2119; 0.1647 0.9212 0.2239; 0.9911 0.4992 0.4698; 0.9939 0.6673 0.7222; 0.1583 0.9225 0.7161; 0.3385 0.1626 0.2207; 0.4957 0.4094 0.2182; 0.5105 0.2483 0.4828; 0.5038 0.7459 0.9647; 0.5007 0.9227 0.2251; 0.5100 0.9139 0.7093; 0.8366 0.2519 0.9899; 0.6795 0.0021 0.4738; 0.8345 0.2492 0.4503; 0.6814 0.1625 0.7228; 0.8368 0.4127 0.7155; 0.6674 0.5011 0.9538; 0.8308 0.9111 0.2048; 0.6740 0.4968 0.4839; 0.8352 0.7514 0.4706; 0.6772 0.6704 0.7135; 0.8407 0.9205 0.7324", "Cd": "0.0047 0.1611 0.2244; 0.1631 0.4111 0.2204; 0.9945 0.4920 0.9665; 0.1658 0.7617 0.9646; 0.1554 0.7549 0.4690; 0.3375 0.9980 0.9639; 0.5037 0.2511 0.9588; 0.3354 0.0095 0.4725; 0.3299 0.1631 0.7183; 0.5045 0.4159 0.7183; 0.3282 0.4992 0.9661; 0.3320 0.6689 0.2217; 0.3303 0.4896 0.4704; 0.5096 0.7524 0.4685; 0.3303 0.6699 0.7133; 0.6696 0.9972 0.9668; 0.6644 0.1630 0.2190; 0.8288 0.4280 0.2219; 0.8316 0.7481 0.9669; 0.6651 0.6658 0.2222", "S": "0.9903 0.9894 0.2217; 0.1799 0.2374 0.2295; 0.9947 0.1643 0.4721; 0.1475 0.4108 0.4599; 0.0014 0.0044 0.7162; 0.1504 0.2526 0.7111; 0.9959 0.1700 0.9645; 0.1633 0.4004 0.9775; 0.9998 0.5176 0.2197; 0.1577 0.7565 0.2180; 0.9871 0.6597 0.4867; 0.1567 0.9294 0.4464; 0.9961 0.4985 0.7169; 0.1531 0.7617 0.7154; 0.0035 0.6629 0.9472; 0.1564 0.9318 0.9935; 0.3401 0.0018 0.2201; 0.4900 0.2512 0.2227; 0.3355 0.1850 0.4808; 0.5142 0.4109 0.4807; 0.3305 0.9835 0.7158; 0.5181 0.2372 0.7181; 0.3243 0.1715 0.9582; 0.5080 0.4238 0.9557; 0.3416 0.4950 0.2197; 0.4985 0.7653 0.2206; 0.3316 0.6667 0.4714; 0.5151 0.9281 0.4861; 0.3147 0.4912 0.7167; 0.5155 0.7488 0.7125; 0.3399 0.6736 0.9636; 0.5035 0.9041 0.9482; 0.6683 0.9870 0.2206; 0.8377 0.2541 0.2219; 0.6725 0.1649 0.4628; 0.8333 0.4119 0.4719; 0.6761 0.0013 0.7201; 0.8339 0.2507 0.7184; 0.6792 0.1695 0.9784; 0.8192 0.4103 0.9653; 0.6476 0.4936 0.2218; 0.8421 0.7529 0.2188; 0.6819 0.6587 0.4615; 0.8347 0.9140 0.4749; 0.6835 0.5089 0.7160; 0.8332 0.7563 0.7187; 0.6588 0.6602 0.9742; 0.8489 0.9215 0.9622"}}, "run_times": ["one route's r²SCAN+rVV10 relaxations and elastic bands in our DFT code, with starts and steps from PET-MAD (96 atoms): 1,877 s on 8 vCPUs (Intel Xeon 6975P-C).", "a search for paths with PET-MAD, and its r²SCAN+rVV10 saddles in our DFT code, 2 runs (96 atoms): 2,849 to 4,040 s each on 16 vCPUs (Intel Xeon 6975P-C, Intel Xeon Platinum 8259CL).", "r²SCAN+rVV10 single points in our DFT code, with a search for lower electronic states and Bader charges (96 atoms): 1,243 s on 8 vCPUs (AMD EPYC 9755).", "the phases, bands and saddle relaxed again in r²SCAN, in our DFT code, with steps from PET-MAD (96 atoms): 1,628 s on 8 vCPUs (AMD EPYC 9755).", "r²SCAN single points in our DFT code, with a search for lower electronic states (96 atoms): 210 s on 8 vCPUs (AMD EPYC 9755).", "the phases, bands and saddle relaxed again in PBEsol, in our DFT code, with steps from PET-MAD (96 atoms): 979 s on 8 vCPUs (AMD EPYC 9755).", "PBEsol single points in our DFT code, with a search for lower electronic states (96 atoms): 183 s on 8 vCPUs (AMD EPYC 9755).", "the phases, bands and saddle relaxed again in LDA, in our DFT code, with steps from PET-MAD (96 atoms): 1,426 s on 8 vCPUs (AMD EPYC 9755).", "LDA single points in our DFT code, with a search for lower electronic states (96 atoms): 167 s on 8 vCPUs (AMD EPYC 9755).", "HSE06 single points in our DFT code, with a search for lower electronic states (96 atoms): 109 s on one H100.", "r²SCAN+rVV10 single points in our DFT code, with a search for lower electronic states and Berry phases (96 atoms): 591 s on 8 vCPUs (AMD EPYC 9755).", "r²SCAN single points in our DFT code, with a search for lower electronic states and Berry phases (96 atoms): 421 s on 8 vCPUs (AMD EPYC 9755).", "PBEsol single points in our DFT code, with a search for lower electronic states and Berry phases (96 atoms): 354 s on 8 vCPUs (AMD EPYC 9755).", "LDA single points in our DFT code, with a search for lower electronic states and Berry phases (96 atoms): 373 s on 8 vCPUs (AMD EPYC 9755)."]}